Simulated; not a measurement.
{"formula": "CeIrSi", "space_group": "P2_13", "property": "orbital make-up of the electronic states", "method": {"name": "r²SCAN, with Löwdin's projections of the states", "program": "our DFT code", "known_error": "In our tests on 61 crystals, our DFT code and VASP agreed within 0.05 eV on a centre and 1 point on a share nine times in ten, but another choice of orbitals often changes a share by 10 to 60% of itself, and typically moves a centre by 0.1 eV, or by 0.3 for an early metal's d and 0.7 for a metal's p."}, "notes": ["Our DFT code projects the states on free atoms' orbitals, made orthogonal by Löwdin's method, and our own script averages over energy, so counts and shares are approximate.", "A shell's centre is the mean energy of the middle 80% of its filled states, over all its element's atoms, and its marks are the means around their 10% and 90% points. Its count includes its share of the bonds, so a formally empty shell has one too.", "Energies are from the Fermi level, and states are counted down to −12 eV, or −17 for Ce 5d and Si 3p. A shell may have gaps between its marks, so its centre is a mean and needn't be a level. Weight in a distant band can pull a mark far out, and the centre too.", "Densities of states are of both spins, and are converged to about 5%, except beside narrow peaks and in dips. Those at the Fermi level are averaged over about 0.1 eV, so beside a steep edge they take in its tail.", "The rest of the states lies in shells that aren't named, such as most elements' outer s, or in no orbital, as between the atoms. Most metals' empty p shells aren't projected on, so their neighbours' counts and shares take in part of that weight.", "The d shell of Ce is wide enough to take in part of the neighbours' states, so its weight in the filled states and at the Fermi level can be too high.", "These states are calculated without spin–orbit coupling, which would split Ce 4f and Ir 5d.", "The remaining notes are on the crystal's structure and ground state.", "r²SCAN leaves the 4f electron of trivalent Ce at the Fermi level, which can make an insulator a metal. A partly filled 4f shell has several states in r²SCAN, and a calculation can end in one that is up to 0.1 eV per atom above the lowest.", "r²SCAN can give a metal moments that are too large, or that the real one lacks, and can choose the wrong order."], "caution": "The crystal's structure or ground state is in some doubt; see the notes after the results.", "structure": {"cell": {"a": 6.344}, "sites": [["Ce", "4a", 0.1179, 0.1179, 0.1179], ["Ir", "4a", 0.8182, 0.8182, 0.8182], ["Si", "4a", 0.4103, 0.4103, 0.4103]], "relaxed_in": "r²SCAN", "starting_structure": "a measured one from the Crystallography Open Database"}, "values": {"filled_shells": {"Ce 5d": {"electrons_per_atom": 2.0, "centre_eV": -2.48, "lower_mark_eV": -6.5, "upper_mark_eV": -0.5}, "Ce 4f": {"electrons_per_atom": 1.2, "centre_eV": -0.35, "lower_mark_eV": -1.9, "upper_mark_eV": -0.1}, "Ir 5d": {"electrons_per_atom": 8.1, "centre_eV": -3.03, "lower_mark_eV": -4.8, "upper_mark_eV": -1.4}, "Si 3p": {"electrons_per_atom": 2.8, "centre_eV": -3.28, "lower_mark_eV": -5.1, "upper_mark_eV": -0.6}}, "states_at_the_fermi_level_per_eV_per_atom": 0.56, "mean_states_per_eV_per_atom_in_ranges_from_the_fermi_level": {"−1.5 to 0 eV": 0.82, "−0.3 to 0 eV": 1.26, "0 to 0.3 eV": 0.29, "0 to 1.5 eV": 1.53}, "shares_at_the_fermi_level_percent": {"Ce 4f": 61, "Ce 5d": 16, "Ir 5d": 9, "Si 3p": 9, "the rest": 5}, "states_at_the_fermi_level_per_eV_per_atom_of_its_element": {"Ce 5d": 0.27, "Ce 4f": 1.02, "Ir 5d": 0.16, "Si 3p": 0.15}}, "ground_state": {"method": "r²SCAN", "program": "our DFT code", "energy_above_hull_meV_per_atom": 0, "magnetic_order": "antiferromagnetic", "kind_of_order_is_decided_in_this_method": false}, "notes_on_the_results": {"notes": ["Within 1.5 eV of the Fermi level the density of states, per eV and atom and averaged over about 0.1 eV, is highest (4.54) at the upper end of that range. Within 1.5 eV of the Fermi level it is lowest (0.27) at +0.20 eV.", "The remaining notes are on the crystal's structure and ground state.", "The magnetic order is undecided, since the lowest states are too close to rank with confidence."]}, "run_times": {"this_property": ["Our DFT code, r²SCAN single point with density of states, with its SCF unconverged (24 atoms, 108 k-points, 726-point k-mesh for the density of states, spin-polarised): 7.3 min on 16 vCPUs (AMD EPYC).", "Our DFT code, r²SCAN single point with density of states (24 atoms, 108 k-points, 726-point k-mesh for the density of states, spin-polarised): 11 min on 32 vCPUs (AMD EPYC).", "Together these used 7.6 vCPU-hours."]}}